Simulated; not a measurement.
{"formula": "Cr2GeC", "space_group": "P6_3/mmc", "property": "the elastic constants, and the bulk, shear and Young's moduli", "method": {"name": "small strains, starting from the crystal as relaxed in RPBE", "program": "our DFT code", "run_in": "RPBE", "as_run": ["Our DFT code strained the relaxed crystal, in RPBE."], "in_general": "The cell is strained slightly along each independent direction, its atoms are relaxed, and the elastic constants are read from the stresses, in the ground state's own method and magnetic order. The moduli are Hill's means for a dense polycrystal at 0 K. They say how a perfect crystal gives at first, and nothing of when it yields or breaks. Our DFT code, VASP or ABINIT gives the forces and stresses, and our own scripts fit the constants to them. Outside our DFT code they also relax the atoms, and they correct VASP's stress for its cutoff."}, "notes": ["Our DFT code strained the relaxed crystal, in RPBE."], "structure": {"cell": {"a": 2.971, "c": 12.109}, "sites": [["Cr", "4f", "1/3", "2/3", 0.5857], ["Ge", "2c", "1/3", "2/3", 0.25], ["C", "2a", 0, 0, 0]], "relaxed_in": "RPBE", "starting_structure": "a calculated one from the Materials Project"}, "values": {"bulk_modulus_in_GPa": 165, "shear_modulus_in_GPa": 84, "Young's_modulus_in_GPa": 216}, "notes_on_the_results": {"notes": ["Elastic constants in GPa (atoms relaxed under strains of about 2%, x along a and y in the plane of a and b, averaged over magnetic domains): C₁₁ = 266, C₁₂ = 120, C₁₃ = 104, C₃₃ = 301, C₄₄ = 91.1.", "A polycrystal, by Hill's mean: bulk modulus 165 GPa, shear modulus 84.3 GPa, Young's modulus 216 GPa, Poisson's ratio 0.28."]}, "run_times": {"this_calculation": ["Our DFT code, RPBE relaxation in a fixed cell for the elastic constants, 7 runs (16 atoms, 1,512 k-points, spin-polarised): from 2.7 min to 7.1 min (both of those: 4 steps) on 16 vCPUs, summing to 33 min."]}}